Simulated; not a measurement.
{"formula": "SrNiRhSi2", "space_group": "I-4m2", "property": "Bader charges", "method": {"name": "r²SCAN, with Bader's analysis of the density", "program": "our DFT code", "known_error": "In our tests on over 100 crystals, our DFT code's and VASP's mean charges of an element differed by 0.01 e in the median, and by about 0.3 e at most, in perchlorates, where our DFT code's match a calculation with all the electrons."}, "notes": ["A Bader charge is not an oxidation state: in a salt it's usually smaller, and in an alloy it also counts how the atoms share the space.", "Our own script averages the atoms' charges, and gives any maximum of the density on a bond between two like atoms of a non-metal or metalloid to those atoms.", "Electrons between the atoms, as in an electride, count as an atom's unless the density has a maximum there."], "caution": "The crystal's structure or ground state is in some doubt; see the notes after the results.", "structure": {"cell": {"a": 4.08, "c": 10.391}, "sites": [["Sr", "2a", 0, 0, 0], ["Ni", "2c", 0, 0.5, 0.25], ["Rh", "2d", 0, 0.5, 0.75], ["Si", "4e", 0, 0, 0.3633]], "relaxed_in": "r²SCAN", "starting_structure": "a calculated one from the Alexandria database"}, "values": {"mean_charges_e": {"Sr": 1.37, "Ni": -0.35, "Rh": -1.18, "Si": 0.08}, "mean_basin_volumes_Å3": {"Sr": 17.0, "Ni": 14.6, "Rh": 20.7, "Si": 17.1}}, "ground_state": {"method": "r²SCAN", "program": "our DFT code", "energy_above_hull_meV_per_atom": 58, "magnetic_order": "ferromagnetic", "kind_of_order_is_decided_in_this_method": false}, "notes_on_the_results": {"notes": ["The remaining notes are on the crystal's structure and ground state.", "The magnetic order is undecided, since the lowest states are too close to rank with confidence. DFT often gives a metal weak moments that the real one lacks, so this one's may not be real."]}, "run_times": {"this_property": ["Our DFT code, r²SCAN single point with Bader charges (10 atoms, 576 k-points, spin-polarised): 1.7 min on 16 vCPUs (AMD EPYC)."]}}